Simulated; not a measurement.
{"formula": "CsU2(PO4)3", "space_group": "P2_1/c", "property": "relaxed structure and formation energy", "method": {"name": "r²SCAN+U (U = 1 eV on uranium)", "program": "dft", "known_error": "On oxides and halides of Ce and uranium in our tests, it missed measured formation enthalpies by 0.04 eV per atom on average."}, "notes": ["The values with spin–orbit coupling rest on a further run, with no atom moved and the spins started along c. All the others leave it out.", "The hull is built from a list of measured and predicted phases of these elements, in the same method. Most of those were relaxed by a learned potential and then loosely by DFT, which in a few left the potential's cell as it was.", "The energies of the metals with a U, and of O₂, F₂ and Cl₂, each have a shift that is fitted to measured formation enthalpies.", "A label such as U1 counts that element's sites, in the structure's order.", "The moments on uranium are the spins alone, without the orbital moment, which opposes the spin and is usually as large or larger. The real moments on uranium, and their order, may be quite different, or they may vanish.", "Uranium has no stable isotope, so this crystal is radioactive.", "The formation energy isn't corrected for spin–orbit coupling.", "In our tests on UO₂, CeO₂ and CeF₃, the gap in r²SCAN+U was about 1 to 3 eV too narrow (against the measured gaps in Chen and Kaltsoyannis, J. Phys. Chem. C 126, 11426, 2022; Lukens et al., Chemical Science, 2023; and Itoh et al., Journal of Luminescence, 2009).", "With spin–orbit coupling a gap in r²SCAN+U is usually too narrow, so it needn't be nearer the real one than the gap without.", "r²SCAN+U can choose the wrong magnetic order, or give one to a crystal that really has none."], "caution": "Some of these results are doubtful; see the notes after them.", "structure": {"cell": {"a": 9.243, "b": 8.662, "c": 17.736, "beta": 120.59}, "sites": [["Cs", "4e", 0.1683, 0.0084, 0.4127], ["U", "4e", 0.1582, 0.0007, 0.9087], ["U", "4e", 0.4605, 0.5271, 0.2085], ["P", "4e", 0.1912, 0.2329, 0.7397], ["P", "4e", 0.2036, 0.7013, 0.6043], ["P", "4e", 0.5028, 0.7086, 0.4081], ["O", "4e", 0.0333, 0.1817, 0.1711], ["O", "4e", 0.0448, 0.6713, 0.6091], ["O", "4e", 0.147, 0.1347, 0.7972], ["O", "4e", 0.1963, 0.5987, 0.5319], ["O", "4e", 0.2181, 0.6281, 0.0853], ["O", "4e", 0.253, 0.1258, 0.6931], ["O", "4e", 0.3275, 0.148, 0.2955], ["O", "4e", 0.3362, 0.6765, 0.4046], ["O", "4e", 0.3514, 0.17, 0.9994], ["O", "4e", 0.3641, 0.6716, 0.6944], ["O", "4e", 0.4838, 0.1186, 0.6083], ["O", "4e", 0.4866, 0.1111, 0.1612]], "relaxed_in": "r²SCAN+U (U = 1 eV on uranium)", "before_relaxation": {"source": "a measured one from the Crystallography Open Database", "space_group": "P2_1/c", "cell": {"a": 9.214, "b": 8.655, "c": 17.447, "beta": 120.63}, "sites": [["Cs", "4e", 0.1707, 0.0073, 0.4116], ["U", "4e", 0.1561, 0.0024, 0.9076], ["U", "4e", 0.461, 0.526, 0.2076], ["P", "4e", 0.1935, 0.2337, 0.7387], ["P", "4e", 0.2025, 0.6979, 0.6057], ["P", "4e", 0.4984, 0.7079, 0.4093], ["O", "4e", 0.0372, 0.1763, 0.1707], ["O", "4e", 0.0433, 0.6767, 0.6115], ["O", "4e", 0.1438, 0.1319, 0.7932], ["O", "4e", 0.1896, 0.5928, 0.5324], ["O", "4e", 0.2249, 0.6331, 0.0866], ["O", "4e", 0.2554, 0.1312, 0.6901], ["O", "4e", 0.3313, 0.1515, 0.2985], ["O", "4e", 0.3316, 0.6789, 0.4072], ["O", "4e", 0.3537, 0.1675, 0.9972], ["O", "4e", 0.3627, 0.6656, 0.6966], ["O", "4e", 0.4852, 0.1193, 0.6067], ["O", "4e", 0.4955, 0.1105, 0.1619]]}}, "values": {"formation_energy_eV_per_atom": -2.989, "energy_above_hull_meV_per_atom": 0, "band_gap_eV": 1.7, "gap_is_direct": true, "least_direct_gap_eV": 1.7, "density_g_per_cm3": 4.86, "volume_Å3_per_atom": 16.98, "magnetic_order": "ferromagnetic", "kind_of_order_is_decided_in_this_method": false, "net_moment_μB_per_formula_unit": 4.0, "band_gap_with_spin_orbit_eV": 1.48, "dimensions_of_bonding": 3, "is_polar": false, "nearest_neighbours_Å": {"P–O": 1.53, "U–O": 2.2, "Cs–O": 3.09}, "neighbours": {"Cs": "12 O at 3.09 to 3.74 Å [2 more O at 4.07 to 4.09 Å]", "U1": "6 O at 2.20 to 2.28 Å [UO₆ octahedron, angles 82 to 98°]", "U2": "7 O (6 at 2.23 to 2.39 and 1 at 2.73 Å)", "P1, P2 and P3": "4 O at 1.53 to 1.55 Å", "O1, O2, O6, O7, O8 and O9": "1 P at 1.53 to 1.54 Å, 1 U at 2.23 to 2.28 Å and 1 Cs at 3.22 to 3.55 Å", "O3 and O11": "1 P at 1.53 to 1.54 Å, 1 U at 2.25 to 2.28 Å and 2 Cs at 3.34 to 3.66 Å", "O4 and O12": "1 P at 1.53 Å and 1 U at 2.20 to 2.23 Å", "O5": "1 P at 1.54 Å, 1 U at 2.36 Å and 2 Cs at 3.09 and 3.74 Å", "O10": "1 P at 1.55 Å and 2 U at 2.39 and 2.73 Å"}, "shortest_distances_of_other_pairs_Å": {"Cs–P": 3.68}, "lowest_mixture_of_other_formulas": [{"formula": "U2O(PO4)2", "space_group": "Cmce", "share_of_atoms": 0.361, "formation_energy_eV_per_atom": -3.119, "structure_is_from": "the Materials Project"}, {"formula": "Cs2U(PO4)2", "space_group": "P-3m1", "share_of_atoms": 0.361, "formation_energy_eV_per_atom": -2.855, "structure_is_by_analogy": true}, {"formula": "UP2O7", "space_group": "Pna2_1", "share_of_atoms": 0.278, "formation_energy_eV_per_atom": -2.893, "structure_is_from": "the Materials Project"}], "energy_above_that_mixture_meV_per_atom": -28}, "measured": ["Measured at 100 K: a = 9.214 Å, b = 8.655 Å, c = 17.447 Å and β = 120.63° (Oh et al., Journal of Solid State Chemistry, 2011; COD 1563084). The relaxed volume is 2.1% larger. In the measured cell, the relaxed fractional coordinates put every atom within 0.09 Å of its measured place.", "Measured: volume 16.63 Å³/atom (100 K, diffraction)."], "notes_on_the_results": {"notes": ["DFT reaches this structure both by itself and after a learned potential has taken the relaxation's first steps. No distortion of lower symmetry was looked for, except any that an order of spins or orbitals brings, so the crystal may be unstable against one.", "The lowest orders that were compared lie within 1 meV per magnetic atom of each other, so in this method the crystal would order only below about 10 K, if at all, unless other pairs of spins couple more strongly.", "Through its 6 O, U1 shares corners with 6 P. Through its 7 O, U2 shares an edge with 1 P, and corners with 2 U and 5 P. Through their 4 O, P1 and P3 each share corners with 4 U. Through its 4 O, P2 shares an edge with 1 U, and corners with 3 U. That count leaves out Cs.", "The formation energy is relative to bcc Cs, uranium's fitted energy, black P (measured enthalpies usually start from red P or else from white P, which lies higher) and O₂'s fitted energy.", "Another structure of this formula, one built by analogy with a form of KU₂P₃O₁₂, in space group R-3c, lies 3 meV per atom below the crystal, which counts as a tie, and its volume is about 2% larger.", "The relaxed crystal is itself among the listed phases, and the Materials Project or the COD lists a sample in its space group.", "The magnetic order is undecided, since the lowest states are too close to rank with confidence.", "Occupations of the f shells' natural orbitals, out of 1 for each spin, with U = 1 eV on uranium: U1, majority 1.00, 0.99, 0.11, 0.10, 0.07, 0.05, 0.04 and minority 0.08 × 3, 0.04 × 2, 0.03, 0.00; U2, majority 0.99 × 2, 0.12, 0.10, 0.07, 0.06, 0.02 and minority 0.09, 0.08, 0.07, 0.04, 0.03 × 2, 0.01. These 5f orbitals are found without spin–orbit coupling, which would mix them, so the real states are combinations of them.", "The electrons with a U may settle in several states, and this is the lowest that a search found in this cell.", "The band gap is direct, at the zone-boundary point k = (0.5, 0, 0). Both edges of the gap belong to the majority spin. The conduction bands are as low at Γ, to within 0.01 eV. Here k is in the reciprocal axes of the conventional cell.", "Its band edges weren't searched for again with spin–orbit coupling, so its gap with that may be too wide."]}, "run_times": {"relaxation_and_ground_state": ["The learned potential PET-OMat, first guess at the structure, which DFT may not use (72 atoms): 43 s on 4 vCPUs (AMD EPYC).", "r²SCAN+U single point, 47 runs (72 atoms): from 22 s (8 k-points, light settings) to 24 min (8 k-points, spin-polarised, light settings) on 16 vCPUs, summing to 9.6 h.", "r²SCAN+U single point, 12 runs (spin-polarised): from 24 min (72 atoms, 36 k-points) to 59 min (144 atoms, 9 k-points, light settings) on 32 vCPUs (Intel Xeon), summing to 8.5 h.", "r²SCAN+U search for the lowest filling of the orbitals, 3 runs (72 atoms, 4 k-points, spin-polarised, light settings): 4.4 to 7.5 min each on 16 vCPUs, summing to 17 min.", "r²SCAN+U relaxation, with its SCF unconverged, 2 runs (72 atoms, 8 k-points, spin-polarised): 4.2 min and 23 min (12 steps) on 16 vCPUs (AMD EPYC).", "r²SCAN+U relaxation, stopped by an error (72 atoms, 8 k-points, spin-polarised, 30 steps): 3.8 h on 32 vCPUs (Intel Xeon).", "r²SCAN+U relaxation (72 atoms, 8 k-points, spin-polarised, 2 steps): 15 min on 32 vCPUs (Intel Xeon).", "r²SCAN+U relaxation (72 atoms, 8 k-points, spin-polarised, 7 steps): 7.8 min on 16 vCPUs (AMD EPYC).", "r²SCAN+U single point, with its SCF unconverged, 13 runs (spin-polarised): from 7.5 min (72 atoms, 8 k-points) to 47 min (72 atoms, 36 k-points) on 16 vCPUs, summing to 4.4 h.", "r²SCAN+U single point with band energies, 3 runs (72 atoms, spin-polarised): from 4.3 min (8 k-points, bands at 16 k-points) to 16 min (36 k-points, bands at 33 k-points) on 16 vCPUs (Intel Xeon), summing to 32 min.", "r²SCAN+U+SOC single point with band energies (72 atoms, 8 k-points, bands at 16 k-points): 24 min on 32 vCPUs (AMD EPYC).", "Together these used 660 vCPU-hours."]}}